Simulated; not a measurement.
{"formula": "La12Co6Cu", "space_group": "Im-3", "property": "relaxed structure and formation energy", "method": {"name": "r²SCAN", "program": "dft", "known_error": "On magnetic metals in our tests, it missed measured formation enthalpies by 0.08 eV per atom and volumes by 2% on average. Its competing phases and elements may have used any of our builds. Put on one zero, their energies agreed within 0.13 meV per atom in nine of ten, but about one magnetic run in fifty ended in another state."}, "notes": ["A learned potential took the relaxation's first steps, and DFT finished it. No distortion of lower symmetry was looked for, except any that an order of spins or orbitals brings, so the crystal may be unstable against one.", "The hull is built from a list of measured and predicted phases of these elements, in the same method. Most of those were relaxed by a learned potential and then loosely by DFT, which in a few left the potential's cell as it was.", "In our tests the cohesive energies of 22 transition metals missed by 0.4 eV per atom on average, and a compound carries its elements' errors in proportion.", "The states at the Fermi level are averaged over about 0.1 eV.", "The formation energy is relative to double hcp La, ferromagnetic fcc Co (lower in r²SCAN than its usual form) and fcc Cu.", "Our list of phases has no other structure of this formula, so none was compared.", "r²SCAN puts the magnetic metals Cr, Fe and Co too low in energy beside many of their compounds, so one that has been made can seem unstable, most of all where that element is among its competing phases. In our tests, the formation energies of CoSb, Co₂P, Zr₂Co, HfCo₂, FeGe, FeSi and Cr₃Si lay about 0.1 to 0.2 eV per atom above measured ones, but those of Pt's alloys with Cr or Fe (CrPt₃, FePt, FePt₃ and Fe₃Pt) lay about as far below.", "r²SCAN can give a metal moments that are too large, or that the real one lacks, and can choose the wrong order."], "caution": "Some of these results are doubtful; see the notes after them.", "values": {"formation_energy_eV_per_atom": 0.021, "energy_above_hull_meV_per_atom": 92, "cohesive_energy_eV_per_atom": 4.16, "band_gap_eV": 0.0, "states_at_fermi_level_per_eV_per_atom": 0.9, "unenhanced_sommerfeld_coefficient_mJ_per_K2_per_mol_of_atoms": 2.11, "density_g_per_cm3": 6.7, "volume_Å3_per_atom": 27.17, "magnetic_order": "ferrimagnetic", "kind_of_order_is_decided_in_this_method": false, "net_moment_μB_per_formula_unit": 0.76, "dimensions_of_bonding": 3, "is_polar": false, "nearest_neighbours_Å": {"Co–Co": 2.28, "La–Co": 2.77, "La–Cu": 3.67}, "neighbours": {"La": "3 Co (1 at 2.77 and 2 at 2.97 Å), 10 La (4 at 3.67, 4 at 3.85 and 2 at 3.88 Å) and 1 Cu at 3.67 Å [1 more Co at 3.69 Å]", "Co": "1 Co at 2.28 Å and 6 La (2 at 2.77 and 4 at 2.97 Å)", "Cu": "12 La at 3.67 Å [icosahedron]"}, "lowest_mixture_of_other_formulas": [{"formula": "LaCo", "space_group": "P6_3/mmc", "share_of_atoms": 0.456, "formation_energy_eV_per_atom": -0.07, "structure_is_from": "our own calculations"}, {"formula": "La4Co", "space_group": "I4_1/amd", "share_of_atoms": 0.439, "formation_energy_eV_per_atom": -0.05, "structure_is_from": "Alexandria"}, {"formula": "LaCu", "space_group": "Pnma", "share_of_atoms": 0.105, "formation_energy_eV_per_atom": -0.162, "structure_is_from": "the Materials Project"}], "energy_above_that_mixture_meV_per_atom": 92}, "structure": {"cell": {"a": 10.107}, "sites": [["La", "24g", 0, 0.1919, 0.3083], ["Co", "12e", 0.1127, 0, 0.5], ["Cu", "2a", 0, 0, 0]], "relaxed_in": "r²SCAN", "before_relaxation": {"source": "a calculated one from the Alexandria database", "space_group": "Im-3", "cell": {"a": 10.087}, "sites": [["La", "24g", 0, 0.1892, 0.3107], ["Co", "12e", 0.122, 0, 0.5], ["Cu", "2a", 0, 0, 0]]}}, "notes_on_the_results": {"notes": ["The relaxed crystal is itself among the listed phases, one from Alexandria.", "The magnetic order is undecided, since the lowest states are too close to rank with confidence.", "A non-collinear magnetic order, of which none was calculated, is likely to be lower."]}, "run_times": {"relaxation_and_ground_state": ["The learned potential PET-OMat, first guess at the structure, which DFT may not use (19 atoms): 7 s on 4 vCPUs (AMD EPYC).", "r²SCAN single point, 3 runs (19 atoms): from 13 s (4×4×4 k-mesh, light settings) to 27 s (3×3×3 k-mesh, spin-polarised) on 4 vCPUs (AMD EPYC), summing to 63 s.", "r²SCAN single point, 8 runs (spin-polarised): from 25 s (19 atoms, 4×4×4 k-mesh, light settings) to 1.7 min (38 atoms, 108 k-points) on 16 vCPUs (AMD EPYC), summing to 5.9 min.", "r²SCAN relaxation (19 atoms, 5×5×5 k-mesh, spin-polarised, 5 steps): 38 s on 16 vCPUs (AMD EPYC).", "r²SCAN single point, 4 runs (spin-polarised, light settings): from 2.2 min to 6.0 min (both of those: 19 atoms, 4×4×4 k-mesh) on 16 vCPUs, summing to 13 min.", "r²SCAN single point with band energies (19 atoms, 6×6×6 k-mesh, bands at 95 k-points, spin-polarised): 78 s on 16 vCPUs (AMD EPYC).", "Together these used 5.7 vCPU-hours."]}}